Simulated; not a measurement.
{"formula": "Ag2P2O7", "space_group": "C2/m", "property": "band gap and magnetic moments under pressure", "method": {"name": "r²SCAN, from cells of slightly less and more volume with the shape and atoms relaxed, at 0 K", "program": "dft", "known_error": "In our tests of r²SCAN on nine mostly stiff crystals without moments, the gap's dE/d ln V was on average 1.0 eV from the measured one and its dE/dP 7 meV per GPa, though a soft crystal's error per GPa can be many times that, and those tests say nothing of a magnet's slopes."}, "notes": ["The remaining notes are on the crystal's structure and ground state.", "r²SCAN can choose the wrong magnetic order, or give one to a crystal that really has none."], "caution": "Some of these results are doubtful; see the notes after them.", "values": {"gap_slope_with_pressure_meV_per_GPa": -4.1, "gap_slope_with_log_volume_eV": 0.29, "least_direct_gap_slope_with_log_volume_eV": 0.09, "log_moment_slope_with_log_volume": -0.14, "hydrostatic_bulk_modulus_GPa": 72.1}, "structure": {"cell": {"a": 7.206, "b": 8.866, "c": 4.581, "beta": 107.92}, "sites": [["Ag", "4g", 0, 0.3053, 0], ["P", "4i", 0.1974, 0, 0.4163], ["O", "2c", 0, 0, 0.5], ["O", "4i", 0.3637, 0, 0.7248], ["O", "8j", 0.2069, 0.1434, 0.2424]], "relaxed_in": "r²SCAN", "starting_structure": "a calculated one, made by putting other elements into a structure from the Materials Project or the Crystallography Open Database and relaxing it with the learned potential PET-OMat"}, "ground_state": {"method": "r²SCAN", "program": "dft", "energy_above_hull_meV_per_atom": 9, "band_gap_eV": 0.7, "magnetic_order": "antiferromagnetic"}, "notes_on_the_results": {"notes": ["With 2% less and more volume (steps of 0.02 in ln V), and the shape and atoms relaxed, in the same magnetic order, the pressure changes by +1.58 and −1.30 GPa, which is a bulk modulus of 72.1 GPa. Each 1% of volume changes a by 0.41%, b by 0.15% and c by 0.63%, and the angles too.", "The r²SCAN gap changes by −8 meV when squeezed and by +3 meV when stretched, so dE/d ln V is 0.29 eV and dE/dP is −4.1 meV per GPa. The two sides differ, so that slope is rough.", "The least direct gap changes by −4 meV when squeezed and by 0 meV when stretched, so its dE/d ln V is 0.09 eV and its dE/dP is −1.2 meV per GPa. The two sides differ, so that slope is rough.", "The integral of the spin density's size, which is 0.14 μB per atom, changes by +0.24% when squeezed and by −0.31% when stretched, so d ln m/d ln V is −0.14.", "A slope of under 1 eV in the volume is within the method's error, so even its sign is unsure.", "The remaining notes are on the crystal's structure and ground state.", "The crystal lies 9 meV per atom above another structure of this formula, one built by analogy with a form of Pd₂P₂O₇, in space group C2/c.", "Without a U, the gap in r²SCAN of a compound with moments on an open d shell can be several times too narrow."]}, "run_times": {"this_property": ["r²SCAN relaxation in a fixed cell, 7 runs (22 atoms, 144 k-points, spin-polarised): from 20 s (1 step) to 2.8 min (7 steps) on 16 vCPUs, summing to 13 min.", "r²SCAN single point with band energies, 3 runs (22 atoms, 144 k-points, bands at 64 k-points, spin-polarised): 50 to 57 s each on 16 vCPUs (AMD EPYC), summing to 2.7 min.", "Together these used 4.3 vCPU-hours."]}}